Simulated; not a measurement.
{"formula": "La4Ru2Pd", "space_group": "Fdd2", "property": "relaxed structure and formation energy", "method": {"name": "r²SCAN", "program": "dft", "known_error": "On alloys and other crystals with few anions or none in our tests, it missed measured formation enthalpies by 0.05 eV per atom and volumes by 1.5% on average. Its competing phases and elements may have used any of our builds. Put on one zero, their energies agreed within 0.13 meV per atom in nine of ten, but about one magnetic run in fifty ended in another state."}, "notes": ["DFT took every step of the relaxation. No distortion of lower symmetry was looked for, except any that an order of spins or orbitals brings, so the crystal may be unstable against one.", "The hull is built from a list of measured and predicted phases of these elements, in the same method. Most of those were relaxed by a learned potential and then loosely by DFT, which in a few left the potential's cell as it was.", "In our tests the cohesive energies of 22 transition metals missed by 0.4 eV per atom on average, and a compound carries its elements' errors in proportion.", "The states at the Fermi level are averaged over about 0.1 eV.", "A label such as La1 counts that element's sites, in the structure's order.", "The formation energy is relative to double hcp La, hcp Ru and fcc Pd (ferromagnetic in r²SCAN, unlike the real metal; the moments lower that metal by about 10 meV per Pd atom).", "Our list of phases has no other structure of this formula, so none was compared."], "values": {"formation_energy_eV_per_atom": -0.415, "energy_above_hull_meV_per_atom": 32, "cohesive_energy_eV_per_atom": 5.05, "band_gap_eV": 0.0, "states_at_fermi_level_per_eV_per_atom": 0.61, "unenhanced_sommerfeld_coefficient_mJ_per_K2_per_mol_of_atoms": 1.43, "density_g_per_cm3": 7.73, "volume_Å3_per_atom": 26.51, "magnetic_order": "none", "dimensions_of_bonding": 3, "is_polar": true, "nearest_neighbours_Å": {"La–Ru": 2.5, "La–Pd": 2.97}, "neighbours": {"La1": "4 Ru (1 at 2.56 and 3 at 3.08 to 3.59 Å), 2 Pd at 2.98 and 3.54 Å and 6 La at 3.62 to 3.92 Å", "La2": "4 Ru (1 at 2.50 and 3 at 3.21 to 3.65 Å), 2 Pd at 2.97 and 3.32 Å and 6 La at 3.64 to 3.93 Å", "Ru": "8 La (2 at 2.50 to 2.56 and 6 at 3.08 to 3.65 Å, the nearest two 99° apart)", "Pd": "8 La at 2.97 to 3.54 Å"}, "lowest_mixture_of_other_formulas": [{"formula": "La2Ru", "space_group": "Pnma", "share_of_atoms": 0.429, "formation_energy_eV_per_atom": -0.319, "structure_is_from": "OQMD"}, {"formula": "LaPd", "space_group": "Cmcm", "share_of_atoms": 0.286, "formation_energy_eV_per_atom": -0.844, "structure_is_from": "the Materials Project"}, {"formula": "LaRu", "space_group": "P6_3/mmc", "share_of_atoms": 0.286, "formation_energy_eV_per_atom": -0.244, "structure_is_from": "OQMD"}], "energy_above_that_mixture_meV_per_atom": 32}, "structure": {"cell": {"a": 12.971, "b": 13.01, "c": 8.799}, "sites": [["La", "16b", 0.0747, 0.1175, 0], ["La", "16b", 0.12, 0.1901, 0.5902], ["Ru", "16b", 0.0639, 0.2121, 0.3205], ["Pd", "8a", 0, 0, 0.6536]], "relaxed_in": "r²SCAN", "before_relaxation": {"source": "a calculated one from the Alexandria database", "space_group": "Cc", "cell": {"a": 8.782, "b": 12.939, "c": 7.777, "beta": 123.95}, "sites": [["La", "4a", 0, 0.0027, 0], ["La", "4a", 0.0325, 0.4405, 0.8712], ["La", "4a", 0.1342, 0.2528, 0.2588], ["La", "4a", 0.2821, 0.1893, 0.8701], ["Ru", "4a", 0.3082, 0.0738, 0.5112], ["Ru", "4a", 0.4059, 0.3284, 0.2138], ["Pd", "4a", 0.24, 0.377, 0.6316]]}}, "notes_on_the_results": {"notes": ["The crystal's relaxation began in space group Cc with 14 atoms in the primitive cell, and ended within 0.03 Å of the higher symmetry of space group Fdd2.", "No lower state came from starting with parallel spins."]}, "run_times": {"relaxation_and_ground_state": ["The learned potential PET-MAD, first guess at the structure, which DFT may not use (14 atoms): 14 s on 4 vCPUs (AMD EPYC).", "r²SCAN single point, 4 runs (14 atoms): from 41 s to 46 s (both of those: 3×3×3 k-mesh, spin-polarised) on 4 vCPUs (AMD EPYC), summing to 2.9 min.", "r²SCAN single point, 4 runs (14 atoms, 96 k-points, spin-polarised, light settings): 24 to 31 s each on 16 vCPUs (AMD EPYC), summing to 1.8 min.", "r²SCAN relaxation, 6 runs (14 atoms): from 34 s (256 k-points, 2 steps) to 64 s (105 k-points, 7 steps) on 16 vCPUs (AMD EPYC), summing to 4.8 min.", "r²SCAN single point with band energies (14 atoms, 108 k-points, bands at 183 k-points): 64 s on 16 vCPUs (AMD EPYC).", "Together these used 2.3 vCPU-hours."]}}